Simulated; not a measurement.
{"formula": "Rb3Na(SeO3)2", "space_group": "P-3m1", "property": "electric field gradients and quadrupole couplings", "method": {"name": "r²SCAN", "program": "dft", "known_error": "In our tests on 74 crystals, 83 quadrupole couplings of various elements lay typically 10% from the measured ones, and within 25% four times in five, though small ones can be far off."}, "notes": ["The gradients are for atoms at rest. Vzz is the tensor's principal value of largest size. A coupling is the size of eQVzz/h, for the isotope's tabulated quadrupole moment Q (Stone, IAEA, INDC(NDS)-0833, 2021). A site's number counts its element's sites in the structure's order.", "The remaining notes are on the crystal's structure and ground state.", "The gap in r²SCAN is typically 20 to 30% too narrow, by our tests."], "structure": {"cell": {"a": 6.049, "c": 7.323}, "sites": [["Rb", "1a", 0, 0, 0], ["Rb", "2d", "1/3", "2/3", 0.3466], ["Na", "1b", 0, 0, 0.5], ["Se", "2d", "1/3", "2/3", 0.8045], ["O", "6i", 0.1864, 0.8136, 0.7074]], "relaxed_in": "r²SCAN", "starting_structure": "a calculated one from the Alexandria database"}, "values": {"sites": {"Rb1": {"Vzz_1e21_V_per_m2": -9.03, "asymmetry": 0.0, "isotope": "87Rb", "quadrupole_coupling_size_MHz": 29.2, "highest_NQR_line_MHz": 14.6}, "Rb2": {"Vzz_1e21_V_per_m2": 4.67, "asymmetry": 0.0, "isotope": "87Rb", "quadrupole_coupling_size_MHz": 15.1, "highest_NQR_line_MHz": 7.54}, "Na": {"Vzz_1e21_V_per_m2": -0.076, "asymmetry": 0.0, "Vzz_axis": "along c", "isotope": "23Na", "quadrupole_coupling_size_MHz": 0.192, "highest_NQR_line_MHz": 0.096}, "Se": {"Vzz_1e21_V_per_m2": -32.2, "asymmetry": 0.0}, "O": {"Vzz_1e21_V_per_m2": 13.8, "asymmetry": 0.09, "isotope": "17O", "quadrupole_coupling_size_MHz": 8.56, "highest_NQR_line_MHz": 2.56}}}, "ground_state": {"method": "r²SCAN", "program": "dft", "energy_above_hull_meV_per_atom": 0, "magnetic_order": "none"}, "run_times": {"this_property": ["r²SCAN single point with electric field gradients (12 atoms, 144 k-points): 12 s on 4 vCPUs (Intel Xeon)."]}}